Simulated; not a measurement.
{"conductor": "W (bcc)", "boundary": "Σ11 (110)/(-7 -7 12)[1-10] asymmetric tilt boundary", "disorientation_deg": 50.5, "series": ["The resistance of grain boundaries in W (bcc): the misorientation of the (113) twin, on other planes through [1-10]", "The resistance of the Σ11 (110)/(-7 -7 12)[1-10] asymmetric tilt boundary in cubic conductors"], "method": "Landauer transmission at zero bias between two semi-infinite perfect crystals, from plane-wave PAW DFT in our DFT code, in r²SCAN, PBEsol, LAK (the meta-GGA of Lebeda, Aschebrock and Kümmel) and PBEsol+SOC (with spin–orbit coupling), all on one structure. The junction's potential comes from a slab of 261 atoms, with about 15 Å or more of each crystal, k-points that span 38 Å or more, a Gaussian smearing of 0.1 eV and no search for lower electronic states. Each crystal's potential comes from a bulk run of its own. The plane waves fade out smoothly around 330 eV in r²SCAN, 330 eV in PBEsol, 570 eV in LAK and 330 eV in PBEsol+SOC. The conductance per area, G, is averaged over the electrons' energies at 300 K, with the atoms at rest, and is summed over 516 inequivalent k-points in r²SCAN, which the program refined. With G₁ and G₂ the perfect crystals' ballistic conductances, the specific resistance is 1/G − (1/G₁ + 1/G₂)/2, a formula that takes the arriving electrons' directions to be randomised. 1 fΩ m² is 10⁻¹⁵ Ω m². In r²SCAN, PBEsol, LAK and PBEsol+SOC we left out the program's second self-consistent run, at 300 K and on refined k-points.", "structure_found_by": "The clean boundary is flat, ordered and at 0 K. 1,249 trials on interatomic potentials, ranked by the learned potential PET-MAD, proposed its forms. r²SCAN relaxed the best in a periodic bicrystal, whose boundaries are about 16 Å apart, and this is the lowest that ended soundly, or the simplest that ties with it. It was then set between two perfect crystals at r²SCAN's lattice, which were held at the offset of that bicrystal's grains, and r²SCAN relaxed the 23 Å between them again, in a slab with about 7 Å or more of each.", "tests": "On 15 ordered grain boundaries in 11 conductors, 25 Å of each crystal in the slab changed the resistance by at most 0.5%. Relaxing a region about 10 Å thicker around each of those boundaries changed its resistance by at most 2%. As a second code, SIESTA with TBtrans repeated 200 of our smaller ordered boundaries in PBEsol, on the same structures and by the same formula. Of those, 95 had a guest, and 183 were drawn at random. It gave no result on 2 more. Our DFT code's whole resistance differed from SIESTA's by a median 1.3%, and by at most 20%.", "lab_check": "This method missed its lab check. As a share of what measured polycrystals show for each boundary crossed, which is itself uncertain by up to twofold, the median resistance of clean coincidence boundaries was about 90% in Al, 20% in Cu and 20% in Ni. Against less certain measurements it was about 50% in Au and 80% in Mo. Aluminium's coherent twin resisted 9 times as much as in its one measurement, in each of two programs. Earlier studies by this method missed too, as real boundaries in bulk metals resisted more than the calculated ones.", "doubts": ["Some of these results are doubtful; see the notes after them."], "results": {"r²SCAN": {"specific_resistance_fOhm_m2": 2.04, "conductance_per_fOhm_m2": 0.3071, "perfect_crystal's_ballistic_conductance_per_fOhm_m2": {"lower grain": 0.801, "upper grain": 0.838}, "percent_of_channels_reflected": {"lower grain": 61.7, "upper grain": 63.3}, "percent_that_must_reflect_for_want_of_a_channel_at_the_same_wavevector_of_this_cell": {"lower grain": 9.0, "upper grain": 13.0}, "program's_estimate_of_the_k_sum's_error_in_the_conductance_percent": 0.8}, "PBEsol": {"specific_resistance_fOhm_m2": 1.75, "conductance_per_fOhm_m2": 0.3495, "perfect_crystal's_ballistic_conductance_per_fOhm_m2": {"lower grain": 0.881, "upper grain": 0.924}, "percent_of_channels_reflected": {"lower grain": 60.3, "upper grain": 62.2}, "percent_that_must_reflect_for_want_of_a_channel_at_the_same_wavevector_of_this_cell": {"lower grain": 9.0, "upper grain": 13.0}, "program's_estimate_of_the_k_sum's_error_in_the_conductance_percent": 0.8}, "LAK": {"specific_resistance_fOhm_m2": 2.68, "conductance_per_fOhm_m2": 0.2451, "perfect_crystal's_ballistic_conductance_per_fOhm_m2": {"lower grain": 0.696, "upper grain": 0.729}, "percent_of_channels_reflected": {"lower grain": 64.8, "upper grain": 66.4}, "percent_that_must_reflect_for_want_of_a_channel_at_the_same_wavevector_of_this_cell": {"lower grain": 11.0, "upper grain": 15.0}, "program's_estimate_of_the_k_sum's_error_in_the_conductance_percent": 0.7}, "PBEsol+SOC": {"specific_resistance_fOhm_m2": 2.02, "conductance_per_fOhm_m2": 0.3009, "perfect_crystal's_ballistic_conductance_per_fOhm_m2": {"lower grain": 0.748, "upper grain": 0.785}, "percent_of_channels_reflected": {"lower grain": 59.8, "upper grain": 61.7}, "percent_that_must_reflect_for_want_of_a_channel_at_the_same_wavevector_of_this_cell": {"lower grain": 11.0, "upper grain": 15.0}, "program's_estimate_of_the_k_sum's_error_in_the_conductance_percent": 0.9}}, "range_across_methods_as_percent_of_their_mean": 43.5, "resistivity_that_one_such_boundary_across_a_line_every_10_nm_would_add_uOhm_cm": {"r²SCAN": 20.4, "PBEsol": 17.5, "LAK": 26.8, "PBEsol+SOC": 20.2}, "copper_calculated_likewise": {"boundary": "Σ5 (210)[001] symmetric tilt boundary", "specific_resistance_fOhm_m2": {"r²SCAN": 0.142, "PBEsol": 0.14, "LAK": 0.146}, "this_boundary's_over_that": {"r²SCAN": 14, "PBEsol": 12, "LAK": 18}}, "the_boundary": {"about": "In r²SCAN, for the clean boundary in the periodic bicrystal. A bond joins atoms within 3.83 Å. An atom is disturbed if its neighbours lie, as a root mean square, over a tenth of the shortest bond from their places in either grain.", "lattice_constants_A": [3.169, 3.169, 3.169], "energy_J_m2": 2.793, "excess_volume_A3_per_A2": 0.3, "repeat's_area_A2": 78.1, "the_boundary's_plane_is": "no mirror or glide plane", "disturbed_atoms_per_nm2": 30.7, "net_bonds_missing_per_nm2": 14.1, "shortest_distances_A": {"bicrystal": {"W–W": 2.45}, "bulk": {"W–W": 2.74}}}, "its_electrons": {"method": "r²SCAN", "percent_reflected_at_0.15_eV_below_the_Fermi_level_at_it_and_0.15_eV_above": [60, 63, 66], "least_and_most_Bader_charge_e": {"between_the_crystals": {"W": [-0.21, 0.14]}, "in_the_lower_crystal": {"W": 0.01}}}, "structure": {"repeat_in_the_plane_A": [[4.4816, 0.0, 0.0], [2.2408, 17.4294, 0.0]], "lower_crystal": {"fills_the_heights_below_A": 4.752, "vectors_A": [[-2.2408, -1.5845, 0.0], [2.2408, -1.5845, 0.0], [0.0, 1.5845, 2.2408]], "atoms_A": [["W", 4.482, 17.429, 8.113]]}, "atoms_between_A": [["W", 4.482, 15.853, 5.864], ["W", 2.241, 14.265, 5.864], ["W", 4.482, 12.675, 5.858], ["W", 2.241, 11.088, 5.863], ["W", 4.482, 9.499, 5.866], ["W", 2.241, 7.916, 5.872], ["W", 4.482, 6.331, 5.877], ["W", 2.241, 4.753, 5.879], ["W", 4.482, 3.17, 5.877], ["W", 2.241, 1.592, 5.874], ["W", 0.0, 0.007, 5.872], ["W", 2.241, 12.679, 8.086], ["W", 4.482, 14.272, 8.097], ["W", 4.482, 11.087, 8.098], ["W", 2.241, 15.859, 8.102], ["W", 2.241, 9.493, 8.105], ["W", 2.241, 0.014, 8.118], ["W", 4.482, 7.909, 8.122], ["W", 4.482, 1.595, 8.128], ["W", 2.241, 6.325, 8.132], ["W", 2.241, 3.172, 8.136], ["W", 4.482, 4.749, 8.142], ["W", 4.482, 12.687, 10.293], ["W", 2.241, 11.092, 10.329], ["W", 2.241, 14.277, 10.333], ["W", 4.482, 15.863, 10.324], ["W", 4.482, 9.492, 10.323], ["W", 0.0, 0.014, 10.367], ["W", 2.241, 7.905, 10.372], ["W", 2.241, 1.594, 10.371], ["W", 4.482, 6.317, 10.383], ["W", 2.241, 4.746, 10.397], ["W", 4.482, 3.17, 10.405], ["W", 4.482, 11.12, 12.497], ["W", 2.241, 12.7, 12.53], ["W", 4.482, 14.284, 12.532], ["W", 2.241, 9.501, 12.556], ["W", 2.241, 15.863, 12.577], ["W", 2.241, 0.004, 12.588], ["W", 4.482, 7.879, 12.592], ["W", 2.241, 6.319, 12.644], ["W", 4.482, 1.583, 12.65], ["W", 2.241, 3.155, 12.65], ["W", 4.482, 4.727, 12.675], ["W", 4.482, 9.622, 14.575], ["W", 4.482, 12.737, 14.647], ["W", 4.482, 15.837, 14.713], ["W", 2.241, 1.503, 14.777], ["W", 2.241, 11.185, 14.854], ["W", 2.241, 4.629, 14.834], ["W", 2.241, 14.291, 14.892], ["W", 2.241, 7.87, 14.908], ["W", 4.482, 6.255, 14.959], ["W", 0.0, -0.019, 14.971], ["W", 4.482, 3.131, 15.14], ["W", 4.482, 8.358, 16.667], ["W", 4.482, 11.204, 16.756], ["W", 4.482, 14.112, 16.864], ["W", 4.482, 16.973, 17.014], ["W", 2.241, 2.306, 17.194], ["W", 2.241, 4.947, 17.409], ["W", 2.241, 7.566, 17.738], ["W", 2.241, 10.293, 17.84], ["W", 2.241, 13.082, 17.9], ["W", 2.241, 15.873, 18.063], ["W", 4.482, 1.188, 18.289], ["W", 4.482, 3.894, 18.54], ["W", 4.482, 6.564, 18.882], ["W", 4.482, 9.336, 19.145], ["W", 4.482, 12.098, 19.241], ["W", 4.482, 14.86, 19.377], ["W", 2.241, 0.173, 19.573], ["W", 2.241, 2.885, 19.807], ["W", 2.241, 5.578, 20.068], ["W", 2.241, 8.332, 20.318], ["W", 2.241, 11.097, 20.451], ["W", 2.241, 13.84, 20.588], ["W", 2.241, 16.576, 20.768], ["W", 4.482, 1.874, 20.992], ["W", 4.482, 4.582, 21.259], ["W", 4.482, 7.318, 21.511], ["W", 4.482, 10.084, 21.696], ["W", 4.482, 12.833, 21.849], ["W", 4.482, 15.566, 22.025], ["W", 2.241, 0.859, 22.238], ["W", 2.241, 3.58, 22.475], ["W", 2.241, 6.318, 22.705], ["W", 2.241, 9.081, 22.916], ["W", 2.241, 11.831, 23.084], ["W", 2.241, 14.565, 23.257], ["W", 2.241, 17.288, 23.459], ["W", 4.482, 2.579, 23.685], ["W", 4.482, 5.313, 23.916], ["W", 4.482, 8.065, 24.129], ["W", 4.482, 10.818, 24.318], ["W", 4.482, 13.553, 24.499], ["W", 4.482, 16.279, 24.694], ["W", 2.241, 1.573, 24.907], ["W", 2.241, 4.309, 25.125], ["W", 2.241, 7.055, 25.337], ["W", 2.241, 9.803, 25.536], ["W", 2.241, 12.547, 25.727], ["W", 2.241, 15.276, 25.922], ["W", 4.482, 0.573, 26.129], ["W", 4.482, 3.303, 26.341], ["W", 4.482, 6.042, 26.547], ["W", 4.482, 8.785, 26.75], ["W", 4.482, 11.527, 26.952], ["W", 4.482, 14.263, 27.15], ["W", 4.482, 16.992, 27.354]], "upper_crystal": {"fills_the_heights_above_A": 27.46, "vectors_A": [[4.4816, 0.0, 0.0], [2.2408, 17.4294, 0.0], [0.0, 2.7369, 0.2037]], "atoms_A": [["W", 4.482, 10.804, 24.302]]}}, "notes_on_the_results": {"doubts": ["In the transmission's longer slab r²SCAN leaves a force of 0.14 eV/Å on a relaxed atom."]}, "run_times": ["r²SCAN relaxation between two leads, in our DFT code (177 atoms): 649 s on 32 vCPUs (AMD EPYC 9755).", "r²SCAN transmission in our DFT code (261 atoms): 663 s on one H100.", "PBEsol transmission in our DFT code (261 atoms): 582 s on one H100.", "LAK transmission in our DFT code (261 atoms): 812 s on one H100.", "PBEsol+SOC transmission in our DFT code (261 atoms): 3,955 s on one H100."]}